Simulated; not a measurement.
{"fragment": "cyclo[CH2CH2CH2CHCHCH]", "formula": "C6H9", "face": "Mo(321)", "about": "Part of a network of reactions for the thermal atomic layer deposition of Mo on itself. The slab was cut from the crystal at rev-vdW-DF2's lattice (a = 3.149 Å), and is 8.2 Å thick, with its lowest 45% of atoms held. It has narrow (110) terraces, between close-packed steps. In rev-vdW-DF2's tests of this slab with Cl, CO and an adatom, a finer k-mesh than the energies' moved an energy of adsorption by up to 0.02 eV (0.9%), a wider cell (where the site was the same) by 0.010 eV (0.5%), and more held layers by 0.007 eV (0.4%), where the percentages are of those energies' mean size.", "method": "Plane-wave PAW DFT. rev-vdW-DF2 made the structures and vibrations, from starts that learned potentials proposed, and r²SCAN+rVV10, optB88-vdW and RPBE are single points on those structures. optB88-vdW is close kin to rev-vdW-DF2, so their agreement shows little, and RPBE has no dispersion, so it binds large fragments too weakly. A star marks what is adsorbed. Each fragment is alone in its cell on a clean face, where a film that grows is crowded and rough. Energies are electronic, with no zero-point energy unless they say so. The slab is Mo66, with its lowest 30 atoms held, in a cell of 1.11 nm² by 25 Å, with a dipole correction. Its k-mesh is 2×2 shifted for structures and 3×3 for energies, which are extrapolated from a Gaussian smearing of 0.2 eV. Each energy had a search for lower electronic states. rev-vdW-DF2's also tested for a magnet, and the other methods have spin only where it found one. Free molecules and solids were relaxed in rev-vdW-DF2 too, in cells and meshes of their own, and each method has one cutoff for them and the slab. Atoms count as bonded within 1.22 times the sum of their covalent radii plus 0.1 Å, and hollows of different stacking aren't told apart. Wavenumbers are with the slab held still, so by the reduced mass the stretch of a bond to one of its atoms is too low, by up to about half where that atom is much the lighter.", "search": "The learned potential PET-MAD relaxed 112 starts, which were made by docking it at random sites. It then tried 96 changes to the lowest. Another learned potential relaxed 144 more starts. DFT relaxed 5 of the proposed structures.", "known_errors": ["Against 9 binding energies of H, O and small molecules on Ru, Rh and Ir, derived from measurements, the mean absolute error was 0.33 eV (29% of the mean size) in rev-vdW-DF2, 0.49 (43%) in r²SCAN+rVV10, 0.33 (29%) in optB88-vdW and 0.29 (25%) in RPBE. In rev-vdW-DF2, all of them were too strong. RPBE's error is mostly that of NH₃ and two alkanes, which it binds too weakly or not at all. In rev-vdW-DF2, 7 differences between them of over 0.2 eV (0.61 on average) were 25% off, and 100% had the right sign. So rev-vdW-DF2 missed our pass mark (0.2 eV and 25%, with differences under 50% off and 85% right in sign). Trends between faces are barely tested. No measured case had a halogen, a precursor or a large ligand, or was on Mo or a compound.", "A random 75 early fragments were searched again, about three times as hard and from another seed. In rev-vdW-DF2 that found a state over 0.1 eV lower (3% of a mean formation energy) in 6 of them, by at most 0.8 eV. The larger ones among them had had about 50 to 65 starts on PET-MAD, where later ones have 112."], "first_starts_that_became_something_else_on_PET-MAD": {"cyclo[CCHCH2CH2CH2CH]* + H*": 2, "[CH]1[CH]2[CH2][CH2][CH2][CH]12*": 1}, "formation_energy_eV": {"reaction": "6 CH4(g) → cyclo[CH2CH2CH2CHCHCH]* + 7.5 H2(g)", "rev-vdW-DF2": 3.35, "r²SCAN+rVV10": 3.77, "optB88-vdW": 3.38, "RPBE": 5.36, "range": "2.01 eV, 51% of their mean size (0.42 eV without RPBE)", "signs": "agree"}, "in_rev-vdW-DF2": {"bonded": "C to 1 Mo; C to 2 Mo (×2)", "bonds_to_the_slab_Å": {"C1–Mo(s)": [2.19], "C3–Mo(s)": [2.33, 2.47], "C14–Mo(s)": [2.34, 2.48]}, "own_bonds_Å": {"C1–C3": 1.46, "C3–C5": 1.53, "C5–C8": 1.53, "C8–C11": 1.53, "C1–C14": 1.45, "C11–C14": 1.53}, "bader_charge_e": -0.72, "bader_charges_e": {"C1": -0.18, "C3": -0.3, "C5": 0.04, "C8": 0.02, "C11": 0.04, "C14": -0.3}, "work_function_eV": {"clean": 4.45, "with_it": 3.99}, "d_band_centre_of_the_bonded_atoms_when_clean_eV": -0.15, "largest_move_of_a_slab_atom_Å": 0.1, "wavenumbers_cm-1": "53 74 121 155 200 260 319 360 445 504 551 638 678 795 809 827 870 892 903 1003 1012 1040 1057 1075 1126 1160 1232 1258 1269 1282 1322 1326 1352 1405 1420 1426 2775 2804 2812 2884 2887 2925 2935 2964 3056", "poses_and_their_eV_above_it_on_the_structures_mesh": [["C to 1 Mo; C to 2 Mo (×2)", 0.0], ["C to 1 Mo (×3); C to 2 Mo (×2); H to 1 Mo (×2)", 0.38], ["C to 3 Mo (×2); H to 1 Mo (×3); C to 1 Mo (×2)", 0.67]], "structure_Å": "C1 0.00 0.00 2.19; H2 -0.74 -0.79 2.33; C3 1.42 -0.30 2.06; H4 1.65 -1.37 2.27; C5 2.39 0.69 2.72; H6 2.40 0.47 3.81; H7 3.42 0.53 2.35; C8 1.99 2.15 2.49; H9 2.22 2.40 1.44; H10 2.61 2.81 3.11; C11 0.50 2.43 2.74; H12 0.27 3.45 2.37; H13 0.30 2.43 3.83; C14 -0.41 1.39 2.09; H15 -1.49 1.53 2.31; Mo(s) 0.44 0.49 0.10; Mo(s) 2.41 -1.36 0.07; Mo(s) -1.50 2.37 0.08"}, "run_times": ["a search for a fragment's poses with the learned potential PET-MAD (81 atoms): 544 s on 16 vCPUs (Intel Xeon).", "relaxations with a learned potential, and not DFT (81 atoms): 35 s on one shared H100.", "rev-vdW-DF2 relaxation of a slab, 6 runs (66 to 81 atoms): 29 to 263 s each on 16 vCPUs (AMD EPYC, Intel Xeon).", "rev-vdW-DF2 single point on a slab, with a search for lower electronic states, 3 runs (66 to 81 atoms): 16 to 312 s each on 16 vCPUs (AMD EPYC).", "r²SCAN+rVV10 single point on a slab, with a search for lower electronic states, 2 runs (66 to 81 atoms): 117 to 154 s each on 16 vCPUs (AMD EPYC).", "optB88-vdW single point on a slab, with a search for lower electronic states, 2 runs (66 to 81 atoms): 36 to 100 s each on 16 vCPUs (AMD EPYC, Intel Xeon).", "RPBE single point on a slab, with a search for lower electronic states, 2 runs (66 to 81 atoms): 34 to 67 s each on 16 vCPUs (AMD EPYC).", "rev-vdW-DF2 force constants of an adsorbate by finite differences in the DFT code, 3 runs (81 atoms): 427 to 1,128 s each on 16 vCPUs (AMD EPYC, Intel Xeon)."]}